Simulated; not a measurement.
{"formula": "BaCuSi2O6", "space_group": "I4/mmm", "property": "magnetic ground state among collinear orders", "method": {"name": "r²SCAN", "program": "dft", "known_error": "On insulators without a U in our tests, it told rightly whether a magnet has a net moment or is an antiferromagnet in 124 of 135, missed measured ordered moments by 0.4 μB on average, and gave an order to 9 of 22 that really have none."}, "notes": ["The moments are spins alone, and a site's is that within a sphere whose radius is about 0.4 of its atom's shortest bond.", "A label such as O2 counts that element's sites, in the structure's order."], "caution": "Some of these results are doubtful; see the notes after them.", "structure": {"cell": {"a": 7.117, "c": 10.969}, "sites": [["Ba", "4d", 0, 0.5, 0.25], ["Cu", "4e", 0, 0, 0.3762], ["Si", "8h", 0.2264, 0.2264, 0], ["O", "8i", 0.265, 0, 0], ["O", "16m", 0.1915, 0.1915, 0.3743]], "relaxed_in": "r²SCAN", "starting_structure": "a calculated one from the Materials Project"}, "values": {"magnetic_order": "antiferromagnetic", "kind_of_order_is_decided_in_this_method": true, "net_moment_μB_per_formula_unit": 0.0, "site_moments_μB": {"Cu": [0.67, -0.67], "O2": [0.07, -0.07]}, "list_of_orders": [{"order": "spins opposed in all of the Cu–Cu pairs at 2.72 Å, none at 5.74 Å and none at 7.12 Å", "energy_meV_per_magnetic_atom": -7.4}, {"order": "the ground state's order (spins opposed in all of the Cu–Cu pairs at 2.72 Å, all at 5.74 Å and none at 7.12 Å)", "energy_meV_per_magnetic_atom": -7.3}, {"order": "spins opposed in all of the Cu–Cu pairs at 2.72 Å, half at 5.74 Å and half at 7.12 Å", "energy_meV_per_magnetic_atom": -6.2}, {"order": "spins opposed in all of the Cu–Cu pairs at 2.72 Å, half at 5.74 Å and all at 7.12 Å", "energy_meV_per_magnetic_atom": -5.0}, {"order": "parallel spins", "energy_meV_per_magnetic_atom": 0}]}, "ground_state": {"method": "r²SCAN", "program": "dft", "energy_above_hull_meV_per_atom": 7}, "notes_on_the_results": {"notes": ["By their coarse meshes of k-points, the list's energies can be several meV off.", "The crystal lies 7 meV per atom above another structure of this formula, a measured one (COD 2102629) in space group I4_1/acd.", "Spins are opposed in all of the Cu–Cu pairs at 2.72 Å. The spins form alternating (001) layers, 2.8 Å apart.", "This is the lowest state found from nine collinear starts. The list's distances and energies, per Cu, are from rougher runs with fewer k-points, on the structure relaxed from parallel spins. With the full k-points, and relaxed only where that promised a gain, this state lies 7.3 meV per Cu below parallel spins. The order that is lowest in the list has no final run to set against this one, so the pattern of the opposed spins is in doubt. The list leaves out further states, from −2.2 up.", "Without a U, the gap in r²SCAN of a compound with moments on an open d shell can be several times too narrow."]}}